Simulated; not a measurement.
{"formula": "Rb2Ag2ZrS4", "space_group": "C222", "property": "relaxed structure and formation energy", "method": {"name": "r²SCAN+rVV10", "program": "dft"}, "notes": ["A learned potential took the relaxation's first steps, and DFT finished it. No distortion of lower symmetry was looked for, except any that an order of spins or orbitals brings, so the crystal may be unstable against one.", "The hull is built from a list of measured and predicted phases of these elements, in the same method. Most of those were relaxed by a learned potential and then loosely by DFT, which in a few left the potential's cell as it was.", "In our tests the cohesive energies of 22 transition metals missed by 0.4 eV per atom on average, and a compound carries its elements' errors in proportion.", "A label such as Ag1 counts that element's sites, in the structure's order.", "The formation energy is relative to bcc Rb, fcc Ag, ω-Zr (lower in r²SCAN+rVV10 than its usual form) and orthorhombic S₈.", "Our list of phases has no other structure of this formula, so none was compared.", "r²SCAN+rVV10 puts Cu's and Ag's filled d levels too high, so such a compound's gap is typically 0.6 to 1.1 eV too narrow, and can close."], "structure": {"cell": {"a": 6.033, "b": 13.347, "c": 6.016}, "sites": [["Rb", "4k", 0.25, 0.25, 0.2696], ["Ag", "2a", 0, 0, 0], ["Ag", "2c", 0.5, 0, 0.5], ["Zr", "2b", 0, 0.5, 0], ["S", "8l", 0.2298, 0.3924, 0.7709]], "relaxed_in": "r²SCAN+rVV10", "before_relaxation": {"source": "a calculated one, made by putting other elements into a structure from the Materials Project or the Crystallography Open Database and relaxing it with the learned potential PET-OMat", "space_group": "C222", "cell": {"a": 6.125, "b": 13.743, "c": 6.107}, "sites": [["Rb", "4k", 0.25, 0.25, 0.2634], ["Ag", "2a", 0, 0, 0], ["Ag", "2c", 0.5, 0, 0.5], ["Zr", "2b", 0, 0.5, 0], ["S", "8l", 0.2262, 0.3949, 0.7738]]}}, "values": {"formation_energy_eV_per_atom": -1.19, "energy_above_hull_meV_per_atom": 17, "cohesive_energy_eV_per_atom": 4.11, "band_gap_eV": 2.37, "gap_is_direct": false, "least_direct_gap_eV": 2.73, "density_g_per_cm3": 4.15, "volume_Å3_per_atom": 26.92, "magnetic_order": "none", "dimensions_of_bonding": 3, "is_polar": false, "nearest_neighbours_Å": {"Zr–S": 2.43, "Ag–S": 2.57, "Rb–S": 3.47}, "neighbours": {"Rb": "8 S at 3.47 to 3.68 Å [RbS₈ cube]", "Ag1": "4 S at 2.57 Å and 2 Zr at 3.02 Å [AgS₄ tetrahedron, angles 101 to 115°]", "Ag2": "4 S at 2.58 Å and 2 Zr at 3.01 Å [AgS₄ tetrahedron, angles 102 to 115°]", "Zr": "4 S at 2.43 Å and 4 Ag (2 at 3.01 and 2 at 3.02 Å) [ZrS₄ tetrahedron]", "S": "1 Zr at 2.43 Å, 2 Ag at 2.57 and 2.58 Å and 4 Rb at 3.47 to 3.68 Å"}, "shortest_distances_of_other_pairs_Å": {"Rb–Ag": 3.92}, "lowest_mixture_of_other_formulas": [{"formula": "Rb2ZrS3", "space_group": "C2/c", "share_of_atoms": 0.444, "formation_energy_eV_per_atom": -1.735, "structure_is_from": "Alexandria"}, {"formula": "RbAg5S3", "space_group": "P-62c", "share_of_atoms": 0.333, "formation_energy_eV_per_atom": -0.38, "structure_is_from": "the Materials Project"}, {"formula": "RbAgZrS3", "space_group": "P2_1/m", "share_of_atoms": 0.222, "formation_energy_eV_per_atom": -1.392, "structure_is_from": "Alexandria"}], "energy_above_that_mixture_meV_per_atom": 17}, "notes_on_the_results": {"notes": ["Through its 4 S, each Ag shares edges with 2 Zr, and corners with 4 Ag (Ag–S–Ag 112°). Through its 4 S, Zr shares edges with 4 Ag. That count leaves out Rb.", "The relaxed crystal is itself among the listed phases, one from OQMD.", "No moments survive from a start with parallel spins.", "The band gap is indirect, from the zone-boundary point k = (0.5, 0.5, 0.5) to Γ. The least direct gap lies at Γ. Here k is in the reciprocal axes of the conventional cell."], "on_the_method": {"known_error": "On compounds with a large volume per atom in our tests, it missed measured formation enthalpies by 0.06 eV per atom and volumes by 1.7% on average. Its competing phases and elements may have used any of our builds. Put on one zero, their energies agreed within 0.13 meV per atom in nine of ten, but about one magnetic run in fifty ended in another state."}}, "run_times": {"relaxation_and_ground_state": ["r²SCAN+rVV10 single point, 2 runs (9 atoms): 14 s (36 k-points, spin-polarised) and 19 s (144 k-points) on 4 vCPUs (Intel Xeon).", "r²SCAN+rVV10 relaxation (9 atoms, 36 k-points, 5 steps): 12 s on 4 vCPUs (Intel Xeon).", "r²SCAN+rVV10 single point with band energies, 2 runs (9 atoms, 36 k-points): 14 s (bands at 27 k-points) and 19 s (bands at 63 k-points) on 4 vCPUs (Intel Xeon).", "Together these used 5.2 vCPU-minutes."]}}